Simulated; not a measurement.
{"formula": "SrNiSi", "space_group": "P2_13", "property": "optical response and colour of a metal", "method": {"name": "r²SCAN", "program": "dft", "known_error": "In our tests on 21 metals, its reflectance near 633 nm missed the measured one by 4 percentage points in the median, but by 19 to 28 in copper, TiN and AuAl₂, and in an earlier test by 38 in VN."}, "notes": ["The spectrum is that of independent particles, without local fields or spin–orbit coupling. The free electrons' damping isn't calculated, but taken as 0.1 eV. The transitions between bands are smeared by 0.1 eV, and their lifetimes, which would smooth peaks and dips, are left out.", "A reflectance is a flat surface's at normal incidence, and the colour is that of its mirror reflection in daylight. They and ε are means over polarisations. The film is free-standing and has that mean ε, and the sunlight is AM1.5G. The sphere is far smaller than the wavelength, and a value for a range is a mean over photon energy.", "The lowest plasmon is taken as the first energy at which ε₁ rises through zero with an ε₂ under 2, or under 5 if that zero is sharp. The strongest peak of energy loss can lie far higher. Over 8 eV ε₁ often grazes zero, so the plasmon can be many eV wide, and another zero could have counted. Its energy hasn't been tested against measurement."], "values": {"unscreened_plasma_energy_of_free_electrons_eV": 2.45, "lowest_plasmon_eV": 13.1, "interband_onset_eV": null, "reflectance_percent": {"450 nm": 56, "550 nm": 57, "633 nm": 53, "650 nm": 53}, "permittivity_at_633_nm": {"ε1": 1.1, "ε2": 20}, "interband_ε2": {"0.5 eV": 23, "0.75 eV": 34, "1 eV": 34, "1.25 eV": 23, "1.5 eV": 19, "2 eV": 20, "3 eV": 6.8, "5 eV": 5.2}, "colour_CIELAB": {"L*": 80, "a*": -2, "b*": 0, "C*": 2}, "sunlight_absorbed_by_an_opaque_piece_percent": 46, "daylight_through_a_10_nm_film_percent": 24, "absorption_of_a_small_sphere_in_water_um2_per_um3": {"400 to 700 nm": 22, "700 to 1350 nm": 5.6}, "mean_interband_ε2_from_800_to_2500_nm": 28}, "structure": {"cell": {"a": 6.287}, "sites": [["Sr", "4a", 0.1105, 0.1105, 0.1105], ["Ni", "4a", 0.8431, 0.8431, 0.8431], ["Si", "4a", 0.4035, 0.4035, 0.4035]], "relaxed_in": "r²SCAN", "starting_structure": "a calculated one from the Open Quantum Materials Database"}, "ground_state": {"method": "r²SCAN", "program": "dft", "energy_above_hull_meV_per_atom": 0, "magnetic_order": "none"}, "notes_on_the_results": {"notes": ["The mean ε₁ first rises through zero at 0.38 eV, but with an ε₂ of 30 that is too damped to count as a plasmon. The lowest zero that is sharp, or has little loss, is the plasmon at 13.10 eV.", "Up to 8 eV, the mean ε₂ of the transitions between bands has local peaks of 35 at 0.9 eV and 8.1 at 4.2 eV. It is already over 1 at 0.3 eV, the lowest energy that is looked at, so no onset is given. A clear window, in which it stays under 1 just above the plasmon, is looked for only where the plasmon lies under 5 eV.", "Between 0.5 and 5 eV, a small sphere of it in water absorbs with its most prominent peak at 3.20 eV, where its cross-section for each volume is 63 μm² per μm³ and ε is −2.0 + 5.0i. By 5 eV that cross-section has risen further, to 97. The sphere's plasmon needs ε₁ near −3.5 and a small ε₂."]}, "run_times": {"this_property": ["r²SCAN single point with independent-particle optics (12 atoms, 250 k-points, 176 bands, k·p interpolation between the k-points): 75 s on 4 vCPUs (AMD EPYC)."]}}